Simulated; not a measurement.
{"subject": "A step of wet etching: the Si–C bond of SiF₃–CH₃, attacked in water by OH⁻, with no further water molecules", "context": "The cluster is a free molecule that stands for one site of a low-k organosilicate, with no lattice to hold it. The etchant is met in TMAH, KOH and ammonia baths. Clusters and etchants are crossed systematically, so this needn't be a workable etch, and one step's rate isn't a film's etch rate.", "cluster_smiles": "F[Si:1](F)(F)[CH3:2]", "etchant_smiles": "[OH-:3]", "numbered_atoms": "1 is the centre, 2 leaves it, and 3 or an atom like it attacks. Protons on N, O, S and halogens are free to move, so the names are of the starting forms.", "total_charge": -1, "method": {"search": "A learned potential (OrbMol-v2), with a correction for the solvent that we fitted to DFT, searched at random for the complexes, intermediates and saddles, with protons passing directly or by way of the other molecules. It kept only paths on which the named etchant breaks the named bond, though a water may bind the centre too, and which leave the cluster's other bonds whole. So an attack by another of the molecules, on another bond or on a capping group may be faster. Most of that search ran on a quicker network that we taught to copy the potential, which then refined the lowest. All structures are closed shells, so no path by way of radicals, or of the solid's own electrons and holes, was searched.", "structures_and_vibrations": "B3LYP-D4 in PySCF, in a C-PCM continuum of water with SMD's radii (but at least 2 Å for metals), then converged the lowest candidates, followed each saddle downhill to both its ends by relaxations in short steps, and gave the vibrations, by differences of its forces. Its basis is def2-SVP on H to F, and def2-TZVP on heavier atoms without the main groups' f functions, with diffuse functions on N, chalcogens and halogens. Every structure, vibration and energy here is from DFT or beyond. ", "energies": "Final energies are single points by PySCF, in the def2-TZVPD basis with density fitting, in SMD's continuum of water at 25 °C, with SMD18's radii for Br and I and at least 2 Å for each metal. Elements past Kr have def2's scalar-relativistic core potentials, and there is no other relativity, no spin–orbit coupling and no counterpoise correction. The second continuum is C-PCM, with 1.2 times the van der Waals radii (1.32 Å for H, and at least 2.4 Å for metals) and no surface tensions. The values in a vacuum are on the same structures. There most ions with two or more negative charges don't bind their last electrons, which only the basis holds in. CCSD(T) is a composite estimate of its basis limit in a vacuum, with ωB97M-V's solvation energy added: Hartree–Fock in quadruple zeta, MP2's correlation extrapolated from triple and quadruple zeta (both by PySCF), and Psi4's DLPNO-CCSD(T) less its local MP2 in triple zeta, with its normal cut-offs, but for a tight one on pairs and looser ones on triples. The bases are jun-cc-pV(n+d)Z for H, B to F and Al to Cl, cc-pwCVnZ for the d block, and aug-cc-pwCVnZ less its highest diffuse shell for the heavier p block, with core potentials from Cu on. The d block's outer cores and the heavier p block's d shells are correlated, and other cores are frozen. On 14 small reactions of ours, the local approximation was 0.014 eV (0.6% of their mean size) from canonical CCSD(T) on average, and at most 0.04 eV (3%), and bound every complex a little too weakly.", "charges_and_bond_orders": "Charges, Wiberg's bond orders (both in intrinsic atomic orbitals) and frontier levels are ωB97M-V's in SMD. Atoms are numbered by their lines in that point's own structure, and angles are in degrees.", "free_energies": "A free energy adds to each method's energy the zero-point and thermal terms of a rigid rotor and harmonic oscillator, with Grimme's free-rotor entropy for soft modes, at 1 mol/L. Each state is the lowest arrangement that was found for it, with no symmetry number or entropy of conformers, so values are for one bond. Changes of conformer and of hydrogen bonds, the moves of protons away from an intermediate's centre or within the reactants' and products' complexes, and a metal's uptake of water are all taken to be fast.", "barriers_and_rates": "The barrier is the largest rise in free energy along the path, from the separate reactants, their complex, or any intermediate that is reached before that rise's top. B3LYP-D4, with estimated thermal terms, judges which minima off the path are so reached. But where such a minimum seemed deep enough to raise the barrier, and its way in lay within about 30 kJ/mol of that top, ωB97M-V at 25 °C settles it for all methods. Every method's barrier is along the path that is lowest by ωB97M-V, which needn't be its own lowest. Rates are Eyring's, with no tunnelling or recrossing. The continuum is that of pure water at 25 °C at every temperature, which is a rough stand-in for a hot or concentrated bath, and its own entropy is counted in the energy. Bringing molecules together costs a gas's entropy here, so a barrier from the separate reactants probably grows too fast with temperature, by roughly 15 kJ/mol in 100 K, and these rates give no reliable activation energy."}, "known_errors": "These calculations missed their check against measurements, in every method. On 31 measured rates of molecules in water, ωB97M-V's barriers are 13 kJ/mol (17%) off on average, which is over a hundredfold in rate. It orders 49 of 53 clearly different pairs of molecules' rates rightly, but its differences are about as far off as the measured ones are large. Against 19 etch rates of Si, Ge and their compounds, each taken as one site's barrier, it's 27 kJ/mol (30%) off, and orders only 16 of 21 clear pairs rightly, so it doesn't predict selectivities. Its 22 activation energies are 30 kJ/mol (51%) too low on average. No molecule tested an oxidation, fluoride's attack on Si, or any bond of Si or Ge but Si–O, and nothing tested HfO₂, ZrO₂, a low-k film or any III–V compound but AlN. The continuum alone hydrates a small ion too weakly, so with few waters the separate reactants lie too high, by tens of kJ/mol where there are none, and the levels above them are too low. The barrier can still be much higher, with so little water to carry a proton or hydrate the group that leaves. Water's own path also runs in such a bath, so a barrier above water's doesn't mean that this etchant slows the step. In our own tests, three new searches in place of the one, with an earlier and less thorough way of following them up, moved 102 barriers by 4 kJ/mol (6%) on average, 13 of them by over 10, and by at most 26. Converging and vibrating the structures again in a triple-zeta basis on every atom moved 21 smaller cases' barriers by 1.2 kJ/mol (1.4%) on average, and by at most 4. The forces leave out the grid's response. Adding it, on a finer grid, moved 34 structures' free energies by 0.3 kJ/mol on average (0.4% of a typical barrier), and by at most 3.", "separate_reactants": {"about": "The zero of every level is the cluster alone at 1 mol/L, and the etchant together with its waters at 1 mol/L, each in the continuum.", "cluster": {"centre": "Si2", "centre's_charge": 2.04, "centre's_neighbours": [{"atoms": "Si2–C1", "group": "CH₃, which leaves", "length_ang": 1.815, "bond_order": 0.85, "charge": -0.97}, {"atoms": "Si2–F3", "group": "F", "length_ang": 1.599, "bond_order": 0.65, "charge": -0.57, "hydrogen_bonds_accepted": 0, "angle_from_the_leaving_atom": 113}, {"atoms": "Si2–F4", "group": "F", "length_ang": 1.599, "bond_order": 0.65, "charge": -0.57, "hydrogen_bonds_accepted": 0, "angle_from_the_leaving_atom": 113}, {"atoms": "Si2–F5", "group": "F", "length_ang": 1.599, "bond_order": 0.65, "charge": -0.57, "hydrogen_bonds_accepted": 0, "angle_from_the_leaving_atom": 113}], "highest_filled_eV": -12.514, "lowest_empty_eV": 0.85}, "etchant_with_its_waters": {"molecules": "OH⁻", "highest_filled_eV": -9.125}}, "mechanism": "associative: the centre takes a new group, and the bond breaks afterwards", "lowest_path_found": [{"point": "the reactants' complex", "molecules": "SiCH₃F₃ + OH⁻", "free_energy_at_25_C_kJ_per_mol": {"ωB97M-V": 18.4, "PBE0-D3(BJ)": 19.2, "r²SCAN-D4": 16.5, "LC-ωPBE-D3(BJ)": 20.2, "CCSD(T)": 19.0, "ωB97M-V in C-PCM": 20.5}, "energy_without_thermal_terms_by_ωB97M-V_kJ_per_mol": -5.4, "centre": "Si2", "centre's_charge": 2.03, "centre's_neighbours": [{"atoms": "Si2–C5", "group": "CH₃, which leaves", "length_ang": 1.815, "bond_order": 0.85, "charge": -0.96}, {"atoms": "Si2–F1", "group": "F", "length_ang": 1.599, "bond_order": 0.65, "charge": -0.57, "hydrogen_bonds_accepted": 0, "angle_from_the_leaving_atom": 113}, {"atoms": "Si2–F3", "group": "F", "length_ang": 1.599, "bond_order": 0.65, "charge": -0.57, "hydrogen_bonds_accepted": 0, "angle_from_the_leaving_atom": 113}, {"atoms": "Si2–F4", "group": "F", "length_ang": 1.598, "bond_order": 0.65, "charge": -0.57, "hydrogen_bonds_accepted": 0, "angle_from_the_leaving_atom": 113}], "imaginary_modes_counted_as_real_per_cm": ["49i"]}, {"point": "saddle 1", "what": "Between the two ends of its descents, Si2–O6 forms.", "unstable_mode_per_cm": "116i", "that_mode_mostly_changes": ["Si2–O6"], "free_energy_at_25_C_kJ_per_mol": {"ωB97M-V": 24.1, "PBE0-D3(BJ)": 27.3, "r²SCAN-D4": 22.2, "LC-ωPBE-D3(BJ)": 29.3, "CCSD(T)": 27.1, "ωB97M-V in C-PCM": 20.9}, "energy_without_thermal_terms_by_ωB97M-V_kJ_per_mol": -3.9, "centre": "Si2", "centre's_charge": 2.01, "centre's_neighbours": [{"atoms": "Si2–C5", "group": "CH₃, which leaves", "length_ang": 1.82, "bond_order": 0.84, "charge": -0.96}, {"atoms": "Si2–F1", "group": "F", "length_ang": 1.6, "bond_order": 0.65, "charge": -0.57, "hydrogen_bonds_accepted": 0, "angle_from_the_leaving_atom": 117}, {"atoms": "Si2–F3", "group": "F", "length_ang": 1.6, "bond_order": 0.65, "charge": -0.57, "hydrogen_bonds_accepted": 0, "angle_from_the_leaving_atom": 117}, {"atoms": "Si2–F4", "group": "F", "length_ang": 1.615, "bond_order": 0.62, "charge": -0.59, "hydrogen_bonds_accepted": 0, "angle_from_the_leaving_atom": 108}, {"atoms": "Si2–O6", "group": "OH", "length_ang": 3.093, "bond_order": 0.08, "charge": -1.28, "hydrogen_bonds_accepted": 0, "angle_from_the_leaving_atom": 81}], "other_imaginary_modes_counted_as_real_per_cm": ["28i"]}, {"point": "intermediate 1", "what": "an adduct", "molecules": "SiCH₄OF₃⁻", "free_energy_at_25_C_kJ_per_mol": {"ωB97M-V": -100.0, "PBE0-D3(BJ)": -97.1, "r²SCAN-D4": -101.3, "LC-ωPBE-D3(BJ)": -100.1, "CCSD(T)": -96.4, "ωB97M-V in C-PCM": -131.3}, "energy_without_thermal_terms_by_ωB97M-V_kJ_per_mol": -142.5, "centre": "Si2", "centre's_charge": 1.91, "centre's_neighbours": [{"atoms": "Si2–C5", "group": "CH₃, which leaves", "length_ang": 1.871, "bond_order": 0.76, "charge": -0.95}, {"atoms": "Si2–F1", "group": "F", "length_ang": 1.748, "bond_order": 0.47, "charge": -0.68, "hydrogen_bonds_accepted": 0, "angle_from_the_leaving_atom": 94}, {"atoms": "Si2–F3", "group": "F", "length_ang": 1.662, "bond_order": 0.57, "charge": -0.62, "hydrogen_bonds_accepted": 0, "angle_from_the_leaving_atom": 118}, {"atoms": "Si2–F4", "group": "F", "length_ang": 1.729, "bond_order": 0.47, "charge": -0.68, "hydrogen_bonds_accepted": 0, "angle_from_the_leaving_atom": 92}, {"atoms": "Si2–O6", "group": "OH", "length_ang": 1.684, "bond_order": 0.71, "charge": -0.93, "hydrogen_bonds_accepted": 0, "angle_from_the_leaving_atom": 124}]}, {"point": "saddle 2", "what": "Between the two ends of its descents, Si2–C5 breaks and H10 moves from O6 to C5.", "unstable_mode_per_cm": "1644i", "that_mode_mostly_changes": ["C5–H10", "O6–H10"], "free_energy_at_25_C_kJ_per_mol": {"ωB97M-V": 52.4, "PBE0-D3(BJ)": 46.7, "r²SCAN-D4": 35.0, "LC-ωPBE-D3(BJ)": 56.6, "CCSD(T)": 57.1, "ωB97M-V in C-PCM": 22.3}, "energy_without_thermal_terms_by_ωB97M-V_kJ_per_mol": 24.3, "centre": "Si2", "centre's_charge": 2.01, "centre's_neighbours": [{"atoms": "Si2–C5", "group": "CH₃, which leaves", "length_ang": 2.349, "bond_order": 0.26, "charge": -0.94}, {"atoms": "Si2–F1", "group": "F", "length_ang": 1.627, "bond_order": 0.6, "charge": -0.6, "hydrogen_bonds_accepted": 0, "angle_from_the_leaving_atom": 86}, {"atoms": "Si2–F3", "group": "F", "length_ang": 1.657, "bond_order": 0.57, "charge": -0.62, "hydrogen_bonds_accepted": 0, "angle_from_the_leaving_atom": 180}, {"atoms": "Si2–F4", "group": "F", "length_ang": 1.627, "bond_order": 0.6, "charge": -0.6, "hydrogen_bonds_accepted": 0, "angle_from_the_leaving_atom": 85}, {"atoms": "Si2–O6", "group": "OH", "length_ang": 1.616, "bond_order": 0.83, "charge": -1.07, "hydrogen_bonds_accepted": 0, "angle_from_the_leaving_atom": 80}], "other_changing_bonds": [{"atoms": "C5–H10", "length_ang": 1.466, "bond_order": 0.36}, {"atoms": "O6–H10", "length_ang": 1.196, "bond_order": 0.42}]}, {"point": "the products' complex", "molecules": "SiOF₃⁻ + CH₄", "free_energy_at_25_C_kJ_per_mol": {"ωB97M-V": -159.5, "PBE0-D3(BJ)": -155.1, "r²SCAN-D4": -166.2, "LC-ωPBE-D3(BJ)": -154.5, "CCSD(T)": -162.7, "ωB97M-V in C-PCM": -184.3}, "energy_without_thermal_terms_by_ωB97M-V_kJ_per_mol": -187.5, "centre": "Si2", "centre's_charge": 2.01, "centre's_neighbours": [{"atoms": "Si2–C5", "group": "CH₄, which leaves", "length_ang": 3.99, "bond_order": 0, "charge": -0.67}, {"atoms": "Si2–F1", "group": "F", "length_ang": 1.618, "bond_order": 0.59, "charge": -0.6, "hydrogen_bonds_accepted": 0}, {"atoms": "Si2–F3", "group": "F", "length_ang": 1.618, "bond_order": 0.59, "charge": -0.6, "hydrogen_bonds_accepted": 0}, {"atoms": "Si2–F4", "group": "F", "length_ang": 1.618, "bond_order": 0.59, "charge": -0.6, "hydrogen_bonds_accepted": 0}, {"atoms": "Si2–O6", "group": "O", "length_ang": 1.543, "bond_order": 1.19, "charge": -1.2, "hydrogen_bonds_accepted": 0}], "imaginary_modes_counted_as_real_per_cm": ["55i"]}], "barrier": {"at_25_C_kJ_per_mol": {"ωB97M-V": 152.4, "PBE0-D3(BJ)": 143.8, "r²SCAN-D4": 136.3, "LC-ωPBE-D3(BJ)": 156.7, "CCSD(T)": 153.4, "ωB97M-V in C-PCM": 153.5}, "range_over_the_methods_kJ_per_mol": 20.4, "that_range_as_percent_of_ωB97M-V's_barrier": 13, "by_ωB97M-V_it_runs": "from intermediate 1 to saddle 2", "its_parts_by_ωB97M-V_kJ_per_mol": {"energy_in_a_vacuum": 144.4, "the_continuum": 22.4, "zero_point_energy": -14.4, "thermal_enthalpy": -0.4, "minus_T_times_entropy": 0.3}, "the_same_rise_by_the_structures'_B3LYP-D4_kJ_per_mol": 165.3}, "rates": [{"celsius": 25, "barrier_by_ωB97M-V_kJ_per_mol": 152.4, "log10_of_the_rate_per_second_with_1_mol_per_L_of_etchant": {"ωB97M-V": -13.9, "PBE0-D3(BJ)": -12.4, "r²SCAN-D4": -11.1, "LC-ωPBE-D3(BJ)": -14.7, "CCSD(T)": -14.1, "ωB97M-V in C-PCM": -14.1}, "log10_of_the_dilute_rate_constant_from_the_separate_reactants_by_ωB97M-V_L_per_mol_s": 3.6}, {"celsius": 80, "barrier_by_ωB97M-V_kJ_per_mol": 152.4, "log10_of_the_rate_per_second_with_1_mol_per_L_of_etchant": {"ωB97M-V": -9.7, "PBE0-D3(BJ)": -8.4, "r²SCAN-D4": -7.3, "LC-ωPBE-D3(BJ)": -10.3, "CCSD(T)": -9.8, "ωB97M-V in C-PCM": -9.8}}], "net_reaction": {"about": "That bond's reaction with the neutral reagent, between separate molecules in the continuum with no explicit water, each at 1 mol/L but for water, which is pure. Against eight measured equilibria, ωB97M-V's net reactions are 28 kJ/mol (109%) too favourable for the four in which HF replaces a borate's OH, and 6 (47%) off on average for the rest.", "smiles": "C[Si](F)(F)F + O >> C + O[Si](F)(F)F", "free_energy_at_25_C_kJ_per_mol": {"ωB97M-V": -81.3, "PBE0-D3(BJ)": -76.2, "r²SCAN-D4": -86.6, "LC-ωPBE-D3(BJ)": -76.2, "CCSD(T)": -84.9, "ωB97M-V in C-PCM": -90.8}, "energy_without_thermal_terms_by_ωB97M-V_kJ_per_mol": -70.7}, "starts_in_the_search": 19505, "series": ["Si–CH₃, with OH or F on the centre, in which what changes is the number of F groups on the centre", "SiF₃ bound to an organic group, in which what changes is the group that leaves", "SiF₃ bound to a bridging C, in which what changes is the group that leaves", "SiF₃–CH₃ with each etchant"], "structures_ang": {"the separate cluster": ["C -0.373 -0.771 -0.523", "Si 0.302 0.623 0.422", "F 0.434 0.323 1.987", "F 1.766 1.061 -0.048", "F -0.587 1.948 0.321", "H 0.281 -1.651 -0.417", "H -0.444 -0.506 -1.590", "H -1.378 -1.027 -0.152"], "the reactants' complex": ["F -0.576 -1.331 -0.042", "Si 0.043 0.142 0.008", "F 1.532 -0.035 0.561", "F -0.755 0.908 1.162", "C -0.029 0.997 -1.591", "O 0.024 -1.963 3.294", "H 0.409 2.003 -1.501", "H 0.533 0.429 -2.349", "H -1.076 1.092 -1.920", "H -0.105 -2.241 2.377"], "saddle 1": ["F -0.808 0.089 1.682", "Si -0.091 0.750 0.414", "F -1.217 1.374 -0.537", "F 0.571 2.074 1.059", "C 1.228 -0.211 -0.389", "O -1.791 -1.623 -0.608", "H 1.979 -0.490 0.367", "H 1.720 0.420 -1.147", "H 0.837 -1.118 -0.866", "H -2.429 -1.264 0.025"], "intermediate 1": ["F 1.741 0.220 -0.429", "Si 0.009 0.047 -0.586", "F 0.302 -1.043 -1.806", "F -1.678 -0.113 -0.929", "C -0.202 -0.613 1.152", "O -0.116 1.678 -0.987", "H 0.691 -0.481 1.780", "H -1.060 -0.135 1.649", "H -0.425 -1.693 1.103", "H 0.737 2.133 -0.946"], "saddle 2": ["F -0.637 -0.080 -1.790", "Si 0.259 0.758 -0.722", "F 0.703 1.919 -1.818", "F -0.665 1.768 0.157", "C -0.384 -0.878 0.835", "O 1.708 0.247 -0.219", "H -0.226 -1.953 0.638", "H -1.436 -0.664 0.590", "H -0.266 -0.692 1.917", "H 0.944 -0.425 0.412"], "the products' complex": ["F 0.726 0.724 1.653", "Si 0.989 -0.871 1.575", "F 1.675 -1.032 0.119", "F -0.500 -1.448 1.313", "C -0.930 0.824 -1.485", "O 1.758 -1.490 2.761", "H -0.733 -0.234 -1.710", "H 0.023 1.343 -1.307", "H -1.451 1.290 -2.334", "H -1.558 0.895 -0.584"]}, "run_times": ["search by a learned potential (OrbMol-v2) plus a model of solvation (10 atoms): 641 s on 16 vCPUs (AMD EPYC).", "convergence of saddles, with the descents to their ends, by B3LYP-D4 in C-PCM water, in PySCF, 2 runs (10 atoms): 109 to 195 s each on 4 vCPUs (AMD EPYC, Intel Xeon).", "relaxation of the lowest candidates by B3LYP-D4 in C-PCM water, in PySCF, 9 runs (2 to 10 atoms): 13 to 169 s each on 4 vCPUs (AMD EPYC, Intel Xeon).", "vibrations by B3LYP-D4 in C-PCM water, in PySCF, 10 runs (2 to 10 atoms): 4 to 203 s each on 4 vCPUs (AMD EPYC).", "search by a learned potential (OrbMol-v2) plus a model of solvation, 5 runs (2 to 8 atoms): 10 to 93 s each on 4 vCPUs (AMD EPYC).", "def2-TZVPD single points in PySCF, in four functionals in SMD water, and in ωB97M-V also in C-PCM and a vacuum, 10 runs (2 to 10 atoms): 11 to 143 s each on 4 vCPUs (AMD EPYC)."]}